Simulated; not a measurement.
{"formula": "MgCd3O4", "space_group": "P-43m", "property": "dielectric response", "method": {"name": "r²SCAN perturbation theory, at 0 K", "program": "dft", "known_error": "In our tests against measurements, in r²SCAN, electronic permittivities of main-group and closed-shell compounds were typically 4% too high (65 crystals), and static ones under 20 were 4% off (85, mostly measured at room temperature)."}, "notes": ["In our tests on crystals that have gaps under 1.5 eV and no Pb or Bi, the electronic permittivity was up to 40% off.", "The indices and the reflectance, at normal incidence, hold well below the gap and above the vibrations, and the polarisability is by Clausius and Mossotti's relation.", "Tensors have x along a and y in the plane of a and b, and a Born tensor is that of the atom at its site's listed position, with a row for each direction of the field.", "The listed frequencies are harmonic, at Γ and transverse, with each degenerate set given once. Stability away from Γ wasn't calculated.", "The static permittivity is for a cell that keeps its shape, so it leaves out any part from a piezoelectric strain.", "The remaining notes are on the crystal's structure and ground state.", "The gap of an oxide of Zn, Cd, In or tetravalent Sn in r²SCAN is often half the real one."], "caution": "Some of these results are doubtful; see the notes after them.", "structure": {"cell": {"a": 4.938}, "sites": [["Mg", "1a", 0, 0, 0], ["Cd", "3c", 0, 0.5, 0.5], ["O", "4e", 0.2315, 0.2315, 0.2315]], "relaxed_in": "r²SCAN", "starting_structure": "a calculated one from the Alexandria database"}, "values": {"static_permittivity": 9.41, "electronic_permittivity": 4.85, "ionic_permittivity": 4.56, "refractive_index": 2.2, "principal_refractive_indices": [2.203, 2.203, 2.203], "birefringence": 0.0, "reflectance_below_the_gap": 0.141, "electronic_polarisability_Å3_per_formula_unit": 16.2, "static_permittivity_tensor": [[9.41, 0, 0], [0, 9.41, 0], [0, 0, 9.41]], "electronic_permittivity_tensor": [[4.85, 0, 0], [0, 4.85, 0], [0, 0, 4.85]], "born_charges_e": [{"site": "Mg", "mean": 1.83}, {"site": "Cd", "mean": 2.27, "tensor": [[2.31, 0, 0], [0, 2.25, 0], [0, 0, 2.25]]}, {"site": "O", "mean": -2.16, "tensor": [[-2.16, 0.12, 0.12], [0.12, -2.16, 0.12], [0.12, 0.12, -2.16]]}], "infrared_active_frequencies_cm-1": [111, 271, 374, 494], "permittivity_that_each_adds": [0.33, 1.0, 2.62, 0.6], "other_optical_frequencies_cm-1": [80, 408, 480, 504], "highest_polar_longitudinal_frequency_cm-1": 554}, "ground_state": {"method": "r²SCAN", "program": "dft", "energy_above_hull_meV_per_atom": 110, "magnetic_order": "none"}, "notes_on_the_results": {"notes": ["The k-mesh may be coarse for the vibrations. It wasn't refined further, since a small error in their forces would change the static permittivity by under 4%.", "The least direct gap is only 0.88 eV in r²SCAN, whose gaps are usually too narrow, so the electronic permittivity and the figures that follow from it may be too large. In our tests r²SCAN's ε∞ was 7% above measurement in GaAs, but 29% in Cu₂O, whose band edge has d states.", "Of the 4.56 that the ions add to the mean permittivity, 2.62 comes from the vibration at 374 cm⁻¹ (kinetic energy 84% O and 10% Mg), 1.00 from that at 271 cm⁻¹ (38% Mg, 33% Cd and 29% O) and 0.60 from that at 494 cm⁻¹ (63% O and 37% Mg). The lowest vibration that adds 0.1 or more is at 111 cm⁻¹ (81% Cd), and adds 0.33. The polar vibrations' mean frequency, weighted by what each adds and taken over inverse squares, is 271 cm⁻¹.", "The lowest optical vibration's kinetic energy is 92% Cd, and the highest one's 100% O.", "The remaining notes are on the crystal's structure and ground state.", "Another structure of this formula, one built by analogy with a form of CaCd₃O₄, in space group Cmmm, lies 49 meV per atom below the crystal."]}, "run_times": {"this_property": ["r²SCAN DFPT Γ-point phonons, permittivity and Born charges with their ground state (8 atoms, 256 k-points, further k-points of its own for the field's response): 47 s on 16 vCPUs (AMD EPYC)."]}}